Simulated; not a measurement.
{"formula": "MgNiSi3", "space_group": "Cmmm", "property": "relaxed structure and formation energy", "method": {"name": "r²SCAN", "program": "dft", "known_error": "On alloys and other crystals with few anions or none in our tests, it missed measured formation enthalpies by 0.05 eV per atom and volumes by 1.5% on average. Its competing phases and elements may have used any of our builds. Put on one zero, their energies agreed within 0.13 meV per atom in nine of ten, but about one magnetic run in fifty ended in another state."}, "notes": ["A learned potential took the relaxation's first steps, and DFT finished it. No distortion of lower symmetry was looked for, except any that an order of spins or orbitals brings, so the crystal may be unstable against one.", "The hull is built from a list of measured and predicted phases of these elements, in the same method. Most of those were relaxed by a learned potential and then loosely by DFT, which in a few left the potential's cell as it was.", "In our tests the cohesive energies of 22 transition metals missed by 0.4 eV per atom on average, and a compound carries its elements' errors in proportion.", "The states at the Fermi level are averaged over about 0.1 eV.", "A label such as Si1 counts that element's sites, in the structure's order.", "The formation energy is relative to hcp Mg, ferromagnetic fcc Ni and diamond Si."], "caution": "Some of these results are doubtful; see the notes after them.", "structure": {"cell": {"a": 3.775, "b": 21.094, "c": 3.844}, "sites": [["Mg", "4i", 0, 0.1638, 0], ["Ni", "4j", 0, 0.3872, 0.5], ["Si", "4i", 0, 0.4442, 0], ["Si", "4j", 0, 0.0556, 0.5], ["Si", "4j", 0, 0.2821, 0.5]], "relaxed_in": "r²SCAN", "before_relaxation": {"source": "a calculated one from the Alexandria database", "space_group": "Cmmm", "cell": {"a": 3.783, "b": 21.394, "c": 3.844}, "sites": [["Mg", "4i", 0, 0.1635, 0], ["Ni", "4j", 0, 0.3867, 0.5], ["Si", "4i", 0, 0.4449, 0], ["Si", "4j", 0, 0.0551, 0.5], ["Si", "4j", 0, 0.282, 0.5]]}}, "values": {"formation_energy_eV_per_atom": -0.202, "energy_above_hull_meV_per_atom": 71, "cohesive_energy_eV_per_atom": 4.28, "band_gap_eV": 0.0, "states_at_fermi_level_per_eV_per_atom": 0.22, "unenhanced_sommerfeld_coefficient_mJ_per_K2_per_mol_of_atoms": 0.53, "density_g_per_cm3": 3.63, "volume_Å3_per_atom": 15.3, "magnetic_order": "none", "dimensions_of_bonding": 3, "is_polar": false, "nearest_neighbours_Å": {"Ni–Si": 2.22, "Mg–Ni": 2.9}, "neighbours": {"Mg": "4 Ni at 2.90 Å and 10 Si at 2.93 to 3.15 Å", "Ni": "5 Si (1 at 2.22, 2 at 2.24 and 2 at 2.27 Å) and 4 Mg at 2.90 Å", "Si1": "2 Ni at 2.27 Å, 5 Si (1 at 2.35 and 4 at 2.69 Å) and 2 Mg at 2.96 Å", "Si2": "2 Ni at 2.24 Å, 5 Si (1 at 2.35 and 4 at 2.69 Å) and 2 Mg at 2.98 Å", "Si3": "1 Ni at 2.22 Å, 2 Si at 2.32 Å and 6 Mg (4 at 2.93 and 2 at 3.15 Å)"}, "shortest_distances_of_other_pairs_Å": {"Mg–Mg": 3.77, "Ni–Ni": 3.77}, "lowest_mixture_of_other_formulas": [{"formula": "MgNi3Si6", "space_group": "R-3m", "share_of_atoms": 0.667, "formation_energy_eV_per_atom": -0.349, "structure_is_by_analogy": true}, {"formula": "Mg2Si", "space_group": "Fm-3m", "share_of_atoms": 0.2, "formation_energy_eV_per_atom": -0.204, "structure_is_from": "the Materials Project"}, {"formula": "Si", "share_of_atoms": 0.133}], "energy_above_that_mixture_meV_per_atom": 71}, "notes_on_the_results": {"notes": ["In a separate calculation of its elastic constants at 0 K, a strain lowered the structure's energy, so it came out mechanically unstable. These values are for it undistorted.", "Learned potentials relaxed some other structures of this formula and put them higher, and DFT didn't calculate them. The nearest is in space group I4mm, and is estimated to lie about 75 meV per atom higher.", "The relaxed crystal is itself among the listed phases, one from Alexandria.", "No lower state came from starting with parallel spins."]}, "run_times": {"relaxation_and_ground_state": ["The learned potential PET-OMat, first guess at the structure, which DFT may not use (10 atoms): 8 s on 4 vCPUs (AMD EPYC).", "r²SCAN single point, 4 runs (10 atoms): from 5 s (243 k-points, light settings) to 14 s (640 k-points) on 4 vCPUs (Intel Xeon 6975P-C), summing to 38 s.", "r²SCAN single point (10 atoms, 243 k-points, spin-polarised, light settings): 3 s on one H100 GPU.", "r²SCAN relaxation (10 atoms, 240 k-points, 5 steps): 15 s on 4 vCPUs (Intel Xeon Platinum 8488C).", "r²SCAN relaxation (10 atoms, 640 k-points, 5 steps): 15 s on 16 vCPUs (AMD EPYC).", "r²SCAN single point with band energies (10 atoms, 384 k-points, bands at 280 k-points): 10 s on 16 vCPUs (AMD EPYC).", "Together these used 11 vCPU-minutes and 3 s of an H100."]}}